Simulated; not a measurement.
{"formula": "YNi2Sn2", "space_group": "P4/nmm", "property": "relaxed structure and formation energy", "method": {"name": "r²SCAN", "program": "dft", "known_error": "On alloys and other crystals with few anions or none in our tests, it missed measured formation enthalpies by 0.05 eV per atom and volumes by 1.5% on average. Its competing phases and elements may have used any of our builds. Put on one zero, their energies agreed within 0.13 meV per atom in nine of ten, but about one magnetic run in fifty ended in another state."}, "notes": ["A learned potential took the relaxation's first steps, and DFT finished it. No distortion of lower symmetry was looked for, except any that an order of spins or orbitals brings, so the crystal may be unstable against one.", "The values with spin–orbit coupling rest on a further run, with no atom moved. All the others leave it out.", "The hull is built from a list of measured and predicted phases of these elements, in the same method. Most of those were relaxed by a learned potential and then loosely by DFT, which in a few left the potential's cell as it was.", "In our tests the cohesive energies of 22 transition metals missed by 0.4 eV per atom on average, and a compound carries its elements' errors in proportion.", "The states at the Fermi level are averaged over about 0.1 eV.", "A label such as Ni1 counts that element's sites, in the structure's order.", "The formation energy is relative to hcp Y (ferromagnetic in r²SCAN, unlike the real metal; the moments lower that metal by about 40 meV per Y atom), ferromagnetic fcc Ni and grey Sn.", "r²SCAN puts grey tin, the reference for Sn, about 0.1 eV per atom too far below white tin, the metal (against the real difference in Mehl et al., arXiv:2010.07168). So a metal's formation energy can be about 0.1 eV too high for each Sn atom, as our fit to measured intermetallics also finds, with a wide scatter. That changes its energy above the hull only where elemental Sn is a competing phase."], "caution": "Some of these results are doubtful; see the notes after them.", "structure": {"origin_choice": 2, "cell": {"a": 4.345, "c": 10.106}, "sites": [["Y", "2c", 0.25, 0.25, 0.2366], ["Ni", "2a", 0.75, 0.25, 0], ["Ni", "2c", 0.25, 0.25, 0.6297], ["Sn", "2b", 0.75, 0.25, 0.5], ["Sn", "2c", 0.25, 0.25, 0.8735]], "relaxed_in": "r²SCAN", "before_relaxation": {"source": "a calculated one from the Open Quantum Materials Database", "space_group": "P4/nmm", "origin_choice": 2, "cell": {"a": 4.374, "c": 10.213}, "sites": [["Y", "2c", 0.25, 0.25, 0.2374], ["Ni", "2a", 0.75, 0.25, 0], ["Ni", "2c", 0.25, 0.25, 0.63], ["Sn", "2b", 0.75, 0.25, 0.5], ["Sn", "2c", 0.25, 0.25, 0.8731]]}}, "values": {"formation_energy_eV_per_atom": -0.503, "energy_above_hull_meV_per_atom": 14, "cohesive_energy_eV_per_atom": 4.49, "band_gap_eV": 0.0, "states_at_fermi_level_per_eV_per_atom": 0.5, "unenhanced_sommerfeld_coefficient_mJ_per_K2_per_mol_of_atoms": 1.17, "density_g_per_cm3": 7.72, "volume_Å3_per_atom": 19.08, "magnetic_order": "none", "formation_energy_with_spin_orbit_eV_per_atom": -0.503, "band_gap_with_spin_orbit_eV": 0.0, "states_at_fermi_level_with_spin_orbit_per_eV_per_atom": 0.5, "dimensions_of_bonding": 3, "is_polar": false, "nearest_neighbours_Å": {"Ni–Sn": 2.46, "Y–Ni": 3.23}, "neighbours": {"Y": "8 Ni (4 at 3.23 and 4 at 3.36 Å) and 8 Sn (4 at 3.27 and 4 at 3.44 Å) [1 more Sn at 3.67 Å]", "Ni1": "4 Sn at 2.52 Å, 4 Ni at 3.07 Å and 4 Y at 3.23 Å", "Ni2": "5 Sn (1 at 2.46 and 4 at 2.54 Å) and 4 Y at 3.36 Å", "Sn1": "4 Ni at 2.54 Å, 4 Sn at 3.07 Å and 4 Y at 3.44 Å [distorted cuboctahedron]", "Sn2": "5 Ni (1 at 2.46 and 4 at 2.52 Å) and 4 Y at 3.27 Å [1 more Y at 3.67 Å]"}, "lowest_mixture_of_other_formulas": [{"formula": "YNiSn", "space_group": "Pnma", "share_of_atoms": 0.5, "formation_energy_eV_per_atom": -0.708, "structure_is_from": "the Materials Project"}, {"formula": "Ni6Sn5", "space_group": "C2/c", "share_of_atoms": 0.367, "formation_energy_eV_per_atom": -0.226, "structure_is_from": "our own calculations"}, {"formula": "YNiSn2", "space_group": "Pnma", "share_of_atoms": 0.133, "formation_energy_eV_per_atom": -0.6, "structure_is_from": "the Materials Project"}], "energy_above_that_mixture_meV_per_atom": 14}, "notes_on_the_results": {"notes": ["Learned potentials relaxed some other structures of this formula and put them higher, and DFT didn't calculate them, so one may still be lower. The nearest is in space group I4/mmm, and is estimated to lie about 55 meV per atom higher.", "The relaxed crystal is itself among the listed phases, one built by analogy.", "No lower state came from starting with parallel or opposed spins."]}, "run_times": {"relaxation_and_ground_state": ["The learned potential PET-OMat, first guess at the structure, which DFT may not use (10 atoms): 13 s on 4 vCPUs (AMD EPYC).", "r²SCAN single point, 9 runs (10 atoms): from 9 s (192 k-points, light settings) to 21 s (64 k-points, spin-polarised) on 4 vCPUs (AMD EPYC), summing to 2.2 min.", "r²SCAN single point, 3 runs (20 atoms, spin-polarised, light settings): from 13 s (98 k-points) to 22 s (96 k-points) on 16 vCPUs (AMD EPYC), summing to 52 s.", "r²SCAN relaxation (10 atoms, 196 k-points, 4 steps): 17 s on 4 vCPUs (AMD EPYC).", "r²SCAN single point with band energies (10 atoms, 256 k-points, bands at 126 k-points): 12 s on 16 vCPUs (AMD EPYC).", "r²SCAN single point with density of states (10 atoms, 147 k-points, 1,176-point k-mesh for the density of states): 18 s on 4 vCPUs (AMD EPYC).", "r²SCAN+SOC single point with density of states (10 atoms, 147 k-points, 1,176-point k-mesh for the density of states): 30 s on 16 vCPUs (AMD EPYC).", "Together these used 37 vCPU-minutes."]}}